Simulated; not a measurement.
{"formula": "Ni4Pd4Cu5", "space_group": "I4/m", "property": "plasma frequency and Fermi velocity", "method": {"name": "r²SCAN", "program": "The DFT code and BoltzTraP2 26.3.1", "known_error": "In our tests on 28 metals, its plasma frequencies missed the measured ones by 13% in the median and were mostly too high, most of all in the magnets Fe and FeSn, at 1.7 and 2.6 times the measured."}, "notes": ["BoltzTraP2 interpolated the bands from 3515 irreducible k-points. The sums over the Fermi surface are at 300 K, without spin–orbit coupling. The plasma frequency is Drude's, unscreened. All electrons are taken to have one mean free path λ, which isn't calculated. Correlations that make electrons heavier are left out.", "These are the figures of the magnetic order that is given, and can change much with that order.", "The remaining notes are on the crystal's structure and ground state.", "r²SCAN can give a metal moments that are too large, or that the real one lacks, and can choose the wrong order."], "structure": {"cell": {"a": 9.345, "c": 3.676}, "sites": [["Ni", "8h", 0.0761, 0.3949, 0], ["Pd", "8h", 0.1464, 0.7677, 0], ["Cu", "2a", 0, 0, 0], ["Cu", "8h", 0.3086, 0.5403, 0]], "relaxed_in": "r²SCAN", "starting_structure": "a calculated one from the Alexandria database"}, "values": {"plasma_frequency_eV": 4.3, "rms_fermi_velocity_1e5_m_per_s": 3.51, "resistivity_times_mean_free_path_1e-16_ohm_m2": 13.9, "lowest_plasma_frequency_eV": 4.29, "highest_plasma_frequency_eV": 4.31, "resistivity_times_mean_free_path_along_best_axis_1e-16_ohm_m2": 12.5, "resistivity_times_mean_free_path_along_worst_axis_1e-16_ohm_m2": 14.7, "spin_polarisation_of_current_percent": 68}, "ground_state": {"method": "r²SCAN", "program": "dft", "energy_above_hull_meV_per_atom": 65, "magnetic_order": "ferromagnetic"}, "notes_on_the_results": {"notes": ["The plasma frequency is 4.29 eV in the ab plane and 4.31 along c, with a root mean square of 4.30.", "The resistivity times λ is 14.7 × 10⁻¹⁶ Ω m² in the ab plane and 12.5 along c, with a harmonic mean of 13.9.", "The mean plasma frequency is 3.93 eV for the majority spin and 1.73 eV for the minority spin, which add in squares. In these sums the two spins have 0.12 and 0.58 states per eV and atom, with root-mean-square velocities of 7.67 and 1.56 × 10⁵ m/s. With one relaxation time, the current's spin polarisation is 68%, in favour of the majority spin."]}, "run_times": {"this_property": ["r²SCAN single point with band energies, 29 runs (13 atoms, 648 k-points, spin-polarised): from 26 s (bands at 160 k-points) to 98 s (bands at 293 k-points) on 16 vCPUs, summing to 25 min.", "BoltzTraP2, band interpolation and Boltzmann transport, 4 runs (13 atoms): from 25 s (16 bands, 96 irreducible k-points) to 44 s (17 bands, 1,311 irreducible k-points) on 4 vCPUs (AMD EPYC), summing to 2.1 min.", "BoltzTraP2, band interpolation and Boltzmann transport (13 atoms, 17 bands, 3,515 irreducible k-points): 71 s on 32 vCPUs (AMD EPYC).", "Together these used 7.4 vCPU-hours."]}}